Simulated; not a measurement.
{"formula": "Ni2BiS", "space_group": "Pmma", "property": "one free layer's structure and bands, and the energy to peel it off the crystal", "method": {"name": "r²SCAN+rVV10", "program": "dft", "known_error": "In our tests its exfoliation energies lay within the wide scatter of measurements for three crystals and 35% under the one measurement for a fourth, and of gapless layers only graphene has been compared, whose work function it put 0.3 eV too low."}, "notes": ["The layer's values leave out spin–orbit coupling.", "The layer was relaxed with about 14 Å of vacuum between its images, keeping its symmetry, and wasn't tested for distortions or unstable vibrations. Its cell is converged to about 0.3% by its stress, with any steps made between relaxations in fixed cells.", "The space group and the ground state are the bulk crystal's, as are the sizes of the errors in the later notes, though their warnings about the method hold for the layer too."], "caution": "Some of these results are doubtful; see the notes after them.", "structure": {"free_layer": {"layer_group_in_its_standard_setting": "pmma", "cell": {"a": 3.906, "b": 5.392, "gamma": 90.0}, "columns": ["element", "x", "y", "height_Å"], "atoms": [["Ni", 0.5, 0.25, -0.828], ["Ni", 0.0, 0.0, 0.0], ["Ni", 0.0, 0.5, 0.0], ["Ni", 0.5, 0.75, 0.828], ["Bi", 0.5, 0.75, -1.714], ["Bi", 0.5, 0.25, 1.714], ["S", 0.0, 0.25, -1.777], ["S", 0.0, 0.75, 1.777]], "relaxed_in": "r²SCAN+rVV10"}, "bulk_crystal": {"cell": {"a": 5.399, "b": 3.942, "c": 6.594}, "sites": [["Ni", "2a", 0, 0, 0], ["Ni", "2f", 0.25, 0.5, 0.1301], ["Bi", "2f", 0.25, 0.5, 0.7432], ["S", "2e", 0.25, 0, 0.2691]], "relaxed_in": "r²SCAN+rVV10", "starting_structure": "a calculated one from the Alexandria database"}}, "values": {"exfoliation_energy_meV_per_Å2": 29.8, "exfoliation_energy_meV_per_atom": 79, "exfoliation_energy_from_a_better_stacking_meV_per_Å2": 34.9, "layer_band_gap_eV": 0.0, "layer_states_at_fermi_level_per_eV_per_atom": 0.41, "layer_work_function_eV": 4.27, "layer_magnetic_order": "none", "layer_thickness_between_outermost_nuclei_Å": 3.55, "layer_strain_when_freed_percent": {"least": -0.9, "greatest": -0.1}, "layer_spacing_in_the_crystal_Å": 6.59, "shortest_contact_between_layers_Å": 3.7}, "ground_state": {"method": "r²SCAN+rVV10", "program": "dft", "energy_above_hull_meV_per_atom": 48, "magnetic_order": "none"}, "notes_on_the_results": {"notes": ["By an estimate from runs of rigid layers, the crystal would gain 5.1 meV/Å² by sliding its layers to another stacking.", "The shortest contact between the crystal's layers is Bi–S, which may be partly a chemical bond, unlike those in the van der Waals crystals of our tests."]}, "run_times": {"this_property": ["r²SCAN+rVV10 single point, 24 runs (8 atoms): from 16 s (154 k-points, spin-polarised, cell with vacuum) to 39 s (1,540 k-points) on 16 vCPUs (AMD EPYC), summing to 11 min.", "r²SCAN+rVV10 single point, 2 runs (8 atoms, 154 k-points, cell with vacuum): 26 to 35 s each on 4 vCPUs (AMD EPYC).", "r²SCAN+rVV10 relaxation in a fixed cell, 4 runs (8 atoms, 154 k-points, cell with vacuum): from 12 s (4 steps) to 18 s (5 steps) on 16 vCPUs (AMD EPYC), summing to 55 s.", "r²SCAN+rVV10 single point with band energies (8 atoms, 154 k-points, bands at 150 k-points, cell with vacuum): 17 s on 16 vCPUs (AMD EPYC).", "Together these used 3.2 vCPU-hours."]}}